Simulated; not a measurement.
{"formula": "Nb2VC2", "space_group": "C2/m", "property": "plasma frequency and Fermi velocity", "method": {"name": "r²SCAN", "program": "The DFT code and BoltzTraP2 26.3.1", "known_error": "In our tests on 28 metals, its plasma frequencies missed the measured ones by 13% in the median and were mostly too high, most of all in the magnets Fe and FeSn, at 1.7 and 2.6 times the measured."}, "notes": ["BoltzTraP2 interpolated the bands from 1171 irreducible k-points. The sums over the Fermi surface are at 300 K, without spin–orbit coupling. The plasma frequency is Drude's, unscreened. All electrons are taken to have one mean free path λ, which isn't calculated. Correlations that make electrons heavier are left out."], "structure": {"cell": {"a": 9.778, "b": 4.514, "c": 6.032, "beta": 113.43}, "sites": [["Nb", "4i", 0.0163, 0, 0.2618], ["Nb", "4i", 0.3282, 0, 0.9068], ["V", "4i", 0.3512, 0, 0.3999], ["C", "4i", 0.1685, 0, 0.0886], ["C", "4i", 0.4968, 0, 0.7409]], "relaxed_in": "r²SCAN", "starting_structure": "a calculated one from the Alexandria database"}, "values": {"plasma_frequency_eV": 3.78, "rms_fermi_velocity_1e5_m_per_s": 4.04, "resistivity_times_mean_free_path_1e-16_ohm_m2": 14.9, "lowest_plasma_frequency_eV": 3.36, "highest_plasma_frequency_eV": 4.24, "resistivity_times_mean_free_path_along_best_axis_1e-16_ohm_m2": 12.4, "resistivity_times_mean_free_path_along_worst_axis_1e-16_ohm_m2": 17.4}, "ground_state": {"method": "r²SCAN", "program": "dft", "energy_above_hull_meV_per_atom": 37, "magnetic_order": "none"}, "notes_on_the_results": {"notes": ["The plasma frequency is 4.24 eV at 20° from [10−1], 3.68 at 9° from [101] and 3.36 along b, with a root mean square of 3.78. On their own k-mesh, these sums have 0.41 states per eV and atom at the Fermi level.", "The resistivity times λ is 12.4 × 10⁻¹⁶ Ω m² at 18° from [10−1], 15.7 at 11° from [101] and 17.4 along b, with a harmonic mean of 14.9."]}, "run_times": {"this_property": ["r²SCAN single point with band energies, 5 runs (10 atoms, 420 k-points): from 10 s (bands at 164 k-points) to 25 s (bands at 1,171 k-points) on 16 vCPUs (AMD EPYC), summing to 74 s.", "BoltzTraP2, band interpolation and Boltzmann transport, 3 runs (10 atoms, 4 bands): from 3 s (164 irreducible k-points) to 6 s (1,171 irreducible k-points) on 4 vCPUs (AMD EPYC), summing to 13 s.", "Together these used 21 vCPU-minutes."]}}